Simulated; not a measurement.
{"material": "amorphous Hf₇₇Ti₁₂Si₁₁ oxide", "family": "optical oxide films and glasses", "design": {"base": "Hf", "second": "Ti", "second_percent": 12, "third": "Si", "third_percent": 11, "fourth": null, "fourth_percent": 0}, "nominal_atomic_percent": {"Hf": 25.67, "O": 66.67, "Si": 3.67, "Ti": 4.0}, "method": "One cell of this glass, which learned potentials quenched from the melt and DFT then relaxed. One cell's values scatter about the glass's. Springs kept the hot anions from pairing. So fast a quench leaves more disorder than a real glass has, and the composition may really crystallise or unmix. VASP then calculated the cells in r²SCAN+rVV10 at one k-point, without spin. A cell counts as relaxed if no force is over 0.15 eV/Å. A learned potential proposes how the ions follow a strain or a field, and directions in which it slides are pinned. That can leave one cell's modulus a fifth too high. The moduli are Voigt's averages, an upper bound. Neighbours are counted within 1.32 times the cation's usual distance to its three nearest anions, and their means are over the cations. The mean bond length averages each kind of bond's median. The formation energy is from the elements' crystals and molecules, whose runs had their own cutoff and k-meshes, with no correction. The electrons' responses are plain r²SCAN's. The spectrum is of independent electrons on a finer mesh, with the empty bands raised by HSE06's shift. Tauc's line is fitted where α is 30,000 to 200,000 per cm, and no gap is given where it ends well below the cells' lowest transitions. The index is at 633 nm, from ε∞ in a finite field, with that spectrum's dispersion.", "check_against_measurements": {"summary": "Against measurements on dense films and bulk glasses of oxides and oxynitrides, this method's mean error, and its root-mean-square error in a change, were: density 1% low and 5% (45 cases); Young's modulus 18% low and 21% (29 cases); index 1% high and 3% (34 cases); dielectric constant κ 3% low and 37% (76 cases); Tauc gap 13% low and 23% (31 cases, and 1 with no value). Over amorphous materials of all sorts, they were 1% high and 2% for 50 bond lengths, and 1% high and 13% for 53 coordination numbers. No formation energy or thermal conductivity was compared.", "properties": {"density": {"bar": "met", "least_change_taken_as_resolved": "12%"}, "Young's modulus": {"bar": "missed, with an error in a change of 21% (23% among films), against a bar of 11% and 64% for predicting no change", "least_change_taken_as_resolved": "26%"}, "refractive index": {"bar": "missed, with an error in a change of 4.1% among films, against a bar of 3.5% and 19% for predicting no change", "least_change_taken_as_resolved": "7%"}, "dielectric constant κ": {"bar": "missed, with an error in a change of 37% (45% among films), against a bar of 15% and 90% for predicting no change", "least_change_taken_as_resolved": "57%"}, "Tauc gap": {"bar": "missed, with an error in a change of 23%, against a bar of 9% and 39% for predicting no change", "least_change_taken_as_resolved": "26%"}, "mean bond length": {"bar": "missed, with an error in a change of 2.7% among films, against a bar of 2% and 22% for predicting no change", "least_change_taken_as_resolved": "4%"}, "mean coordination number": {"bar": "missed, with an error in a change of 13% (15% among films), against a bar of 10% and 69% for predicting no change", "least_change_taken_as_resolved": "17%"}}}, "atoms_in_the_cell": {"Hf": 26, "O": 68, "Si": 4, "Ti": 4}, "density_g_per_cm3": 8.143, "youngs_modulus_gpa": 134.437, "mean_coordination": 6.088, "mean_bond_length_angstrom": 2.06, "formation_energy_ev_per_atom": -3.572, "static_dielectric_constant": 17.923, "refractive_index": 2.074, "tauc_gap_ev": 4.224, "bulk_modulus_gpa": 132.394, "shear_modulus_gpa": 50.511, "electronic_dielectric_constant": 4.17, "hse06_gap_between_levels_at_gamma_ev": 4.099, "failures": [], "structure_from_the_learned_potential": {"cubic_cell_side_angstrom": 10.744, "positions_angstrom": {"Hf": [[5.425, 9.26, 9.093], [7.049, 4.694, 4.018], [9.522, 4.818, 1.708], [7.898, 6.571, 7.149], [7.778, 8.229, 3.619], [2.305, 2.18, 5.189], [7.521, 10.01, 1.064], [10.382, 1.434, 0.149], [10.674, 8.451, 0.784], [0.479, 6.45, 8.386], [4.748, 6.996, 4.599], [8.735, 9.531, 8.479], [1.511, 3.98, 10.285], [10.183, 10.645, 3.18], [5.107, 10.068, 5.594], [5.974, 2.58, 6.48], [10.585, 8.588, 5.737], [2.661, 10.087, 3.334], [9.184, 3.768, 8.525], [7.681, 6.952, 10.64], [0.331, 0.971, 7.654], [3.474, 4.909, 7.299], [10.17, 5.391, 4.944], [7.328, 1.733, 2.832], [3.209, 1.552, 8.901], [6.709, 1.956, 9.699]], "O": [[4.87, 4.933, 4.25], [10.032, 10.094, 7.007], [0.537, 1.092, 5.518], [3.094, 9.422, 1.484], [9.616, 6.6, 0.71], [6.636, 1.258, 0.944], [8.993, 0.847, 1.582], [4.533, 9.678, 7.375], [6.281, 8.487, 5.123], [9.739, 5.301, 7.057], [8.81, 3.887, 5.008], [3.426, 8.326, 9.314], [2.202, 1.745, 7.178], [1.863, 10.524, 8.662], [1.409, 1.189, 3.056], [7.061, 10.593, 9.379], [9.206, 9.498, 4.608], [4.697, 5.631, 0.91], [1.98, 1.777, 0.066], [1.17, 7.671, 2.095], [7.388, 5.195, 0.839], [0.378, 10.421, 1.12], [2.72, 3.936, 1.248], [3.846, 8.809, 4.276], [0.956, 9.531, 4.175], [6.37, 0.713, 6.092], [0.84, 8.249, 9.699], [6.857, 5.292, 6.013], [0.853, 6.946, 4.71], [9.887, 0.283, 9.313], [7.099, 8.377, 7.938], [8.617, 2.606, 10.125], [9.048, 1.381, 4.027], [4.1, 6.511, 6.334], [10.55, 4.982, 9.596], [0.304, 2.57, 9.104], [6.49, 2.711, 4.473], [8.237, 3.472, 2.496], [7.248, 7.989, 1.603], [3.111, 3.105, 3.501], [4.642, 5.568, 8.782], [5.783, 7.487, 10.001], [4.141, 0.138, 10.05], [1.591, 5.38, 7.188], [9.573, 2.286, 7.078], [9.024, 7.187, 5.427], [4.009, 3.288, 6.194], [9.648, 7.74, 7.84], [3.537, 0.563, 4.799], [2.192, 5.943, 9.893], [2.97, 3.528, 8.985], [8.765, 8.796, 10.377], [7.281, 3.064, 7.941], [3.028, 6.248, 3.28], [6.465, 6.61, 3.556], [0.052, 3.303, 1.034], [5.092, 1.779, 8.274], [8.839, 5.828, 3.378], [5.56, 9.608, 0.684], [5.679, 3.779, 2.252], [7.076, 10.297, 3.038], [3.93, 0.949, 1.914], [0.497, 5.242, 2.911], [5.678, 3.489, 10.371], [7.989, 5.68, 8.951], [0.656, 3.605, 5.074], [1.484, 8.226, 7.298], [9.312, 9.036, 2.238]], "Si": [[4.189, 10.421, 0.865], [5.907, 4.503, 0.812], [1.997, 8.905, 8.698], [1.425, 6.558, 3.202]], "Ti": [[2.481, 2.157, 1.858], [3.933, 4.572, 2.767], [4.014, 6.525, 10.064], [9.912, 2.438, 5.276]]}}, "structure_relaxed_by_dft": {"cubic_cell_side_angstrom": 10.715, "positions_angstrom": {"Hf": [[5.411, 9.236, 9.048], [7.049, 4.68, 3.999], [9.506, 4.798, 1.7], [7.859, 6.551, 7.129], [7.763, 8.207, 3.627], [2.295, 2.17, 5.168], [7.503, 9.979, 1.069], [10.343, 1.429, 0.16], [10.632, 8.435, 0.793], [0.46, 6.431, 8.363], [4.744, 6.98, 4.597], [8.709, 9.508, 8.45], [1.517, 3.968, 10.247], [10.16, 10.635, 3.191], [5.092, 10.066, 5.557], [5.959, 2.622, 6.458], [10.567, 8.565, 5.709], [2.653, 10.049, 3.293], [9.153, 3.76, 8.517], [7.669, 6.932, 10.622], [0.324, 0.967, 7.639], [3.433, 4.908, 7.298], [10.16, 5.358, 4.953], [7.278, 1.735, 2.819], [3.211, 1.546, 8.858], [6.688, 1.939, 9.662]], "O": [[4.877, 4.924, 4.233], [10.01, 10.057, 6.992], [0.518, 1.073, 5.495], [3.084, 9.372, 1.442], [9.602, 6.589, 0.712], [6.604, 1.246, 0.929], [8.952, 0.842, 1.581], [4.504, 9.707, 7.344], [6.264, 8.459, 5.129], [9.7, 5.287, 7.055], [8.79, 3.881, 5.002], [3.429, 8.306, 9.274], [2.183, 1.737, 7.15], [1.861, 10.498, 8.647], [1.393, 1.189, 3.066], [7.044, 10.569, 9.334], [9.179, 9.483, 4.605], [4.696, 5.612, 0.917], [2.005, 1.776, 0.052], [1.169, 7.665, 2.103], [7.375, 5.172, 0.845], [0.387, 10.401, 1.14], [2.714, 3.94, 1.237], [3.856, 8.79, 4.228], [0.957, 9.504, 4.174], [6.347, 0.743, 6.071], [0.837, 8.223, 9.681], [6.834, 5.23, 6.014], [0.851, 6.922, 4.699], [9.852, 0.279, 9.294], [7.062, 8.355, 7.905], [8.595, 2.603, 10.121], [9.003, 1.383, 4.012], [4.089, 6.506, 6.335], [10.52, 4.968, 9.599], [0.305, 2.561, 9.092], [6.463, 2.713, 4.455], [8.228, 3.463, 2.504], [7.232, 7.958, 1.611], [3.102, 3.09, 3.485], [4.662, 5.541, 8.765], [5.781, 7.467, 9.976], [4.159, 0.151, 10.01], [1.55, 5.368, 7.124], [9.549, 2.285, 7.069], [8.995, 7.163, 5.427], [3.977, 3.309, 6.167], [9.598, 7.71, 7.854], [3.52, 0.56, 4.766], [2.205, 5.924, 9.805], [2.963, 3.522, 8.94], [8.736, 8.78, 10.359], [7.274, 3.059, 7.928], [3.027, 6.226, 3.283], [6.466, 6.591, 3.553], [0.082, 3.27, 1.053], [5.087, 1.796, 8.23], [8.842, 5.813, 3.371], [5.553, 9.57, 0.67], [5.667, 3.729, 2.239], [7.032, 10.281, 3.042], [3.892, 0.926, 1.914], [0.511, 5.213, 2.893], [5.656, 3.472, 10.33], [7.959, 5.656, 8.933], [0.652, 3.583, 5.059], [1.469, 8.2, 7.276], [9.279, 9.022, 2.242]], "Si": [[4.181, 10.388, 0.848], [5.896, 4.476, 0.808], [1.991, 8.88, 8.676], [1.426, 6.534, 3.195]], "Ti": [[2.446, 2.167, 1.85], [3.931, 4.556, 2.761], [4.025, 6.51, 10.032], [9.872, 2.416, 5.266]]}}, "run_times": ["melt and quench on the learned potential PET-MAD-S 1.6 (with VASP's single points, to correct its pressure), 6 runs (99 to 102 atoms): 4,108 to 5,275 s each on 4 vCPUs (Intel Xeon).", "r²SCAN+rVV10 relaxation in VASP, 6 runs (99 to 102 atoms): 581 to 3,264 s each on 16 vCPUs (AMD EPYC, Intel Xeon).", "r²SCAN response to a field in VASP, 4 runs (99 to 102 atoms): 1,705 to 1,953 s each on 16 vCPUs (AMD EPYC).", "r²SCAN+rVV10 force constants in VASP, 4 runs (99 to 102 atoms): 926 to 1,167 s each on 16 vCPUs (AMD EPYC).", "r²SCAN+rVV10 elastic constants in VASP, 6 runs (99 to 102 atoms): 1,245 to 1,658 s each on 16 vCPUs (AMD EPYC, Intel Xeon).", "HSE06 levels in VASP, 4 runs (99 to 102 atoms): 288 to 375 s each on 16 vCPUs (AMD EPYC).", "r²SCAN optical spectrum in VASP, 4 runs (99 to 102 atoms): 569 to 1,053 s each on 16 vCPUs (AMD EPYC, Intel Xeon)."]}